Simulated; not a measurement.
{"guest": "O", "face": "δ-Ni₂Si(100)", "about": "O in place of Si, from the face inwards. That bears on whether it gathers at the face of a growing film of Ni2Si, or is buried in it. The face was cut from the crystal with a = 5.02, b = 3.71, c = 7.04 Å, with Ni outermost.", "method": "Plane-wave PAW DFT in VASP 6.6.1, with its usual datasets at 450 eV. rev-vdW-DF2 made the structures, from the proposals of the learned potential PET-MAD. RPBE, BEEF-vdW and r²SCAN+rVV10 are single points on those, with all lengths scaled to each one's own lattice. The face is an ideal one, in a small cell with no other defect, and energies are electronic unless they say otherwise. The slab is Ni40Si20, 11.9 Å thick with its lowest 24 atoms held, in a cell of 0.52 nm² by 25.6 Å. Its k-mesh is 3×3 for structures and 4×5 shifted for energies, which are extrapolated from a Gaussian smearing of 0.2 eV, and have a dipole correction. The slab's runs have no spin, and each state was tested for a magnet from one start in rev-vdW-DF2. As the clean slab relaxed, an atom moved by 0.44 Å from the ideal cut. Against rev-vdW-DF2's, lengths are +1.2% in RPBE, +0.7% in BEEF-vdW, -0.9% in r²SCAN+rVV10. The guest is counted from H2O less H2, in the gas, and the atom that it replaces from solid Si, which needn't be in equilibrium with this compound.", "search": "One Si atom was replaced in each of 3 of its planes. At each site, PET-MAD relaxed 32 starts up to 1.5 Å off the site, and DFT the lowest one or two that stayed within 2.4 Å of it and left the other atoms on theirs. Any structure in which whole planes of the film had slid was set aside, even if lower, since these values are for the unfaulted film. The guest may be lower between the atoms, on top of the face, or where a neighbour has filled the site, none of which is sought here, and nor is any barrier.", "known_errors": ["Our check against measurements, mostly quoted ones, had only lone atoms in pure metals, with no halogen and only two on a lattice site. It added the interstitials' zero-point energies. For the deepest H's energy against the enthalpy of solution in the bulk, in 14 cases (H), rev-vdW-DF2 was off by a mean 0.11 eV (24% of their mean size), and by 21% in the changes between them, which met our mark. The first figure is 42% in RPBE, 52% in BEEF-vdW and 23% in r²SCAN+rVV10. For the face's state against the deepest, beside the enthalpy of segregation, in 15 cases (C, S, Si and H), rev-vdW-DF2 was off by a mean 0.29 eV (23% of their mean size), and by 56% in the changes between them, which missed our mark. The first figure is 25% in RPBE, 25% in BEEF-vdW and 30% in r²SCAN+rVV10. Those on a lattice site were off by 0.70 eV (50%) and 0.75 eV (79%), against measurements that we had marked beforehand as weak.", "In random samples, the differences between a case's states and tops moved by a mean 0.01 eV (1% of their mean size) and at most 0.10 eV, in 174 cases, with two more k-points each way in rev-vdW-DF2. Lone atoms' formation energies then moved by a mean 0.01 eV (1% of their mean size) and at most 0.14 eV, in 171 cases. The Bader charges' grid wasn't tested.", "Our DFT code, a second code with its own datasets, differed on the energies between states and tops by a mean 0.02 eV (1% of their mean size) and at most 0.14 eV, in 122 cases, and in r²SCAN+rVV10 by a mean 0.02 eV (1% of their mean size) and at most 0.15 eV, in 122 cases. It didn't repeat the formation energies.", "On lattice sites, a larger slab moved those differences in rev-vdW-DF2 by a mean 0.11 eV (13% of their mean size) and at most 0.53 eV, in 18 cases, and the formation energies by a mean 0.09 eV (5% of their mean size) and at most 0.59 eV, in 20 cases.", "Between the atoms, a larger slab moved those differences in rev-vdW-DF2 by a mean 0.08 eV (4% of their mean size) and at most 0.37 eV, in 9 cases, and the formation energies by a mean 0.05 eV (4% of their mean size) and at most 0.20 eV, in 9 cases.", "With three times the starts, on the same potential, 1 of 119 states and 1 of 15 tops were new or over 0.05 eV lower."], "sites": [{"site_under_the_outermost_atoms_Å": 0.6, "the_guest_lies": "in the site", "formation_energy_eV": {"rev-vdW-DF2": 2.11, "RPBE": 2.52, "BEEF-vdW": 2.2, "r²SCAN+rVV10": 2.07, "range": "0.45 eV, 20% of their mean size", "signs": "agree"}, "energy_over_that_at_3.5_Å_eV": {"rev-vdW-DF2": -1.74, "RPBE": -1.72, "BEEF-vdW": -1.77, "r²SCAN+rVV10": -1.92, "range": "0.20 eV, 11% of their mean size", "signs": "agree"}, "in_rev-vdW-DF2": {"move_off_the_site_Å": 0.69, "height_over_the_clean_face's_outermost_atoms_Å": 0.08, "nearest_neighbours_Å": {"Ni": [1.93, 1.93, 2.03, 2.03]}, "bader_charge_e": -0.96, "largest_move_of_a_film_atom_Å": 0.41, "it_and_its_neighbours_Å": "O 0.00 0.00 0.08; Ni -1.76 0.78 -0.11; Ni -0.35 -1.89 -0.11; Ni 1.74 -0.75 -0.65; Ni 0.36 1.86 -0.65"}}, {"site_under_the_outermost_atoms_Å": 3.1, "the_guest_lies": "beside or over the vacancy, rather than in it", "formation_energy_eV": {"rev-vdW-DF2": 3.78, "RPBE": 4.11, "BEEF-vdW": 3.84, "r²SCAN+rVV10": 3.96, "range": "0.33 eV, 8% of their mean size", "signs": "agree"}, "energy_over_that_at_3.5_Å_eV": {"rev-vdW-DF2": -0.07, "RPBE": -0.13, "BEEF-vdW": -0.14, "r²SCAN+rVV10": -0.04, "range": "0.10 eV, of values near zero", "signs": "agree"}, "in_rev-vdW-DF2": {"move_off_the_site_Å": 1.91, "height_over_the_clean_face's_outermost_atoms_Å": -1.97, "nearest_neighbours_Å": {"Si": [1.79], "Ni": [1.92, 1.96, 1.98, 2.0]}, "bader_charge_e": -1.22, "largest_move_of_a_film_atom_Å": 0.25, "it_and_its_neighbours_Å": "O 0.00 0.00 -1.97; Si -0.98 0.23 -0.49; Ni 1.27 1.44 -1.87; Ni -0.47 -1.86 -2.37; Ni -0.48 0.52 -3.81; Ni 1.16 -0.79 -0.54"}}, {"site_under_the_outermost_atoms_Å": 3.5, "the_guest_lies": "in the site", "formation_energy_eV": {"rev-vdW-DF2": 3.85, "RPBE": 4.24, "BEEF-vdW": 3.98, "r²SCAN+rVV10": 4.0, "range": "0.39 eV, 10% of their mean size", "signs": "agree"}, "in_rev-vdW-DF2": {"move_off_the_site_Å": 0.78, "height_over_the_clean_face's_outermost_atoms_Å": -3.29, "nearest_neighbours_Å": {"Ni": [1.93, 1.97, 1.97, 2.03, 2.04]}, "bader_charge_e": -0.95, "largest_move_of_a_film_atom_Å": 0.38, "it_and_its_neighbours_Å": "O 0.00 0.00 -3.29; Ni -0.81 0.32 -1.57; Ni 1.31 1.42 -3.67; Ni 1.51 -0.81 -2.33; Ni 0.79 -1.03 -4.86; Ni -0.86 -1.83 -3.06"}}], "doubts": ["Some of these results are doubtful; see the notes after them."], "notes_on_the_results": {"doubts": ["The clean slab may be a magnet, as its test with spin gave no usable energy."]}, "run_times": ["rev-vdW-DF2 single points on a crystal at several volumes in VASP, 2 runs (2 to 12 atoms): 395 to 1,033 s each on 16 vCPUs (AMD EPYC).", "RPBE single points on a crystal at several volumes in VASP, 2 runs (2 to 12 atoms): 23 to 621 s each on 16 vCPUs (AMD EPYC).", "BEEF-vdW single points on a crystal at several volumes in VASP, 2 runs (2 to 12 atoms): 395 to 1,097 s each on 16 vCPUs (AMD EPYC).", "r²SCAN+rVV10 single points on a crystal at several volumes in VASP, 2 runs (2 to 12 atoms): 367 to 1,146 s each on 16 vCPUs (AMD EPYC).", "a search with the learned potential PET-MAD, 4 runs (60 atoms): 48 to 102 s each on 16 vCPUs (AMD EPYC, Intel Xeon).", "rev-vdW-DF2 relaxation of a slab in VASP, with the learned potential PET-MAD choosing the steps, 8 runs (60 atoms): 646 to 1,467 s each on 16 vCPUs (AMD EPYC, Intel Xeon).", "rev-vdW-DF2 single point on a slab in VASP, with Bader's charges by critic2, 4 runs (60 atoms): 460 to 618 s each on 16 vCPUs (AMD EPYC).", "RPBE, BEEF-vdW and r²SCAN+rVV10 single points on a slab in VASP, 4 runs (60 atoms): 2,017 to 3,484 s each on 16 vCPUs (AMD EPYC, Intel Xeon).", "rev-vdW-DF2 test for spin in VASP, 4 runs (60 atoms): 4,924 to 7,969 s each on 16 vCPUs (AMD EPYC, Intel Xeon).", "rev-vdW-DF2 relaxation of a molecule, and its single points in four functionals, in VASP, 2 runs (2 to 3 atoms): 132 to 209 s each on 16 vCPUs (AMD EPYC)."]}